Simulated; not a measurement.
{"formula": "C14H16CuN4O5", "space_group": "P-1", "property": "electric field gradients and quadrupole couplings", "method": {"name": "r²SCAN+rVV10", "program": "dft", "known_error": "In our tests on 74 crystals, none a known magnet or with a U, 83 quadrupole couplings lay typically 10% from the measured ones, but small ones can be far off, and in four salts with nearly degenerate d orbitals Fe's Mössbauer splittings were mostly 1.6 to 3 times too large."}, "notes": ["The gradients are for atoms at rest. Vzz is the tensor's principal value of largest size. A coupling is the size of eQVzz/h, for the isotope's tabulated quadrupole moment Q (Stone, IAEA, INDC(NDS)-0833, 2021). A site's number counts its element's sites in the structure's order.", "The gradients are those of the magnetic state, whose order, uneven filling of the orbitals or slight distortion can give a site a gradient or an asymmetry that the structure's symmetry forbids. Where it makes a site's atoms differ, the largest is given. An NQR line leaves out the hyperfine field of that order, which would split it.", "Our tests had no ²H, and no ¹⁴N in a molecule. Where water or a CH₃, NH₃ or NH₄ group turns, a measured coupling is an average, and can be far smaller.", "The remaining notes are on the crystal's structure and ground state.", "r²SCAN binds monovalent Cu in oxides too weakly against divalent Cu and the metal, by about 0.1 eV for each Cu atom in our test against measurement. So it makes Cu₂O unstable against CuO and Cu, though the real one is stable.", "Without a U, the gap in r²SCAN+rVV10 of a compound with moments on an open d shell can be several times too narrow.", "r²SCAN+rVV10 can choose the wrong magnetic order, or give one to a crystal that really has none."], "caution": "Some of these results are doubtful; see the notes after them.", "structure": {"cell": {"a": 8.115, "b": 9.372, "c": 11.15, "alpha": 70.5, "beta": 82.18, "gamma": 79.93}, "sites": [["N", "2i", 0.1259, 0.3402, 0.1169], ["N", "2i", 0.1527, 0.0033, 0.7723], ["N", "2i", 0.1623, 0.5929, 0.0594], ["N", "2i", 0.278, 0.4064, 0.2448], ["H", "2i", 0.0209, 0.482, 0.6053], ["H", "2i", 0.0338, 0.3708, 0.0557], ["H", "2i", 0.1253, 0.2386, 0.1872], ["H", "2i", 0.1394, 0.2366, 0.7219], ["H", "2i", 0.1507, 0.5012, 0.7156], ["H", "2i", 0.1735, 0.7689, 0.8373], ["H", "2i", 0.2105, 0.2314, 0.9354], ["H", "2i", 0.2317, 0.5115, 0.5574], ["H", "2i", 0.2451, 0.9829, 0.109], ["H", "2i", 0.3343, 0.2797, 0.4782], ["H", "2i", 0.3813, 0.752, 0.2065], ["H", "2i", 0.4531, 0.1516, 0.2363], ["H", "2i", 0.4637, 0.7451, 0.6033], ["H", "2i", 0.4474, 0.9946, 0.6374], ["H", "2i", 0.4755, 0.96, 0.2383], ["H", "2i", 0.5135, 0.3263, 0.5289], ["Cu", "2i", 0.0626, 0.0073, 0.5959], ["C", "2i", 0.0712, 0.7104, 0.5712], ["C", "2i", 0.1204, 0.5398, 0.6166], ["C", "2i", 0.1636, 0.1302, 0.7988], ["C", "2i", 0.1785, 0.869, 0.8638], ["C", "2i", 0.1895, 0.4505, 0.1411], ["C", "2i", 0.2023, 0.1264, 0.9173], ["C", "2i", 0.212, 0.854, 0.9872], ["C", "2i", 0.2247, 0.987, 0.0136], ["C", "2i", 0.2328, 0.7001, 0.0823], ["C", "2i", 0.2853, 0.0219, 0.3724], ["C", "2i", 0.3234, 0.6677, 0.187], ["C", "2i", 0.3415, 0.5152, 0.2664], ["C", "2i", 0.4538, 0.0333, 0.2985], ["C", "2i", 0.4538, 0.3242, 0.4478], ["O", "2i", -0.0015, 0.7688, 0.4692], ["O", "2i", 0.1102, 0.7837, 0.6376], ["O", "2i", 0.1642, 0.015, 0.3143], ["O", "2i", 0.274, 0.0216, 0.4862], ["O", "2i", 0.4288, 0.4817, 0.3679]], "relaxed_in": "r²SCAN+rVV10", "starting_structure": "a measured one from the Crystallography Open Database"}, "values": {"sites": {"N1": {"Vzz_1e21_V_per_m2": -7.6, "asymmetry": 0.3, "isotope": "14N", "quadrupole_coupling_size_MHz": 3.75, "highest_NQR_line_MHz": 3.1}, "N2": {"Vzz_1e21_V_per_m2": -8.08, "asymmetry": 0.28, "isotope": "14N", "quadrupole_coupling_size_MHz": 4.0, "highest_NQR_line_MHz": 3.28}, "N3": {"Vzz_1e21_V_per_m2": -6.78, "asymmetry": 0.49, "isotope": "14N", "quadrupole_coupling_size_MHz": 3.35, "highest_NQR_line_MHz": 2.93}, "N4": {"Vzz_1e21_V_per_m2": -7.33, "asymmetry": 0.41, "isotope": "14N", "quadrupole_coupling_size_MHz": 3.62, "highest_NQR_line_MHz": 3.09}, "H1": {"Vzz_1e21_V_per_m2": 2.8, "asymmetry": 0.04, "isotope": "2H", "quadrupole_coupling_size_MHz": 0.193, "highest_NQR_line_MHz": 0.147}, "H2": {"Vzz_1e21_V_per_m2": 3.14, "asymmetry": 0.19, "isotope": "2H", "quadrupole_coupling_size_MHz": 0.217, "highest_NQR_line_MHz": 0.173}, "H3": {"Vzz_1e21_V_per_m2": 3.48, "asymmetry": 0.18, "isotope": "2H", "quadrupole_coupling_size_MHz": 0.241, "highest_NQR_line_MHz": 0.191}, "H4": {"Vzz_1e21_V_per_m2": 2.81, "asymmetry": 0.07, "isotope": "2H", "quadrupole_coupling_size_MHz": 0.194, "highest_NQR_line_MHz": 0.149}, "H5": {"Vzz_1e21_V_per_m2": 2.84, "asymmetry": 0.04, "isotope": "2H", "quadrupole_coupling_size_MHz": 0.196, "highest_NQR_line_MHz": 0.149}, "H6": {"Vzz_1e21_V_per_m2": 2.75, "asymmetry": 0.04, "isotope": "2H", "quadrupole_coupling_size_MHz": 0.19, "highest_NQR_line_MHz": 0.145}, "H7": {"Vzz_1e21_V_per_m2": 2.84, "asymmetry": 0.05, "isotope": "2H", "quadrupole_coupling_size_MHz": 0.196, "highest_NQR_line_MHz": 0.15}, "H8": {"Vzz_1e21_V_per_m2": 2.78, "asymmetry": 0.03, "isotope": "2H", "quadrupole_coupling_size_MHz": 0.192, "highest_NQR_line_MHz": 0.146}, "H9": {"Vzz_1e21_V_per_m2": 2.74, "asymmetry": 0.05, "isotope": "2H", "quadrupole_coupling_size_MHz": 0.189, "highest_NQR_line_MHz": 0.144}, "H10": {"Vzz_1e21_V_per_m2": 2.69, "asymmetry": 0.09, "isotope": "2H", "quadrupole_coupling_size_MHz": 0.186, "highest_NQR_line_MHz": 0.144}, "H11": {"Vzz_1e21_V_per_m2": 3.0, "asymmetry": 0.1, "isotope": "2H", "quadrupole_coupling_size_MHz": 0.207, "highest_NQR_line_MHz": 0.16}, "H12": {"Vzz_1e21_V_per_m2": 2.76, "asymmetry": 0.02, "isotope": "2H", "quadrupole_coupling_size_MHz": 0.191, "highest_NQR_line_MHz": 0.144}, "H13": {"Vzz_1e21_V_per_m2": 2.74, "asymmetry": 0.09, "isotope": "2H", "quadrupole_coupling_size_MHz": 0.189, "highest_NQR_line_MHz": 0.146}, "H14": {"Vzz_1e21_V_per_m2": 2.72, "asymmetry": 0.02, "isotope": "2H", "quadrupole_coupling_size_MHz": 0.188, "highest_NQR_line_MHz": 0.142}, "H15": {"Vzz_1e21_V_per_m2": 2.86, "asymmetry": 0.04, "isotope": "2H", "quadrupole_coupling_size_MHz": 0.198, "highest_NQR_line_MHz": 0.15}, "H16": {"Vzz_1e21_V_per_m2": 2.76, "asymmetry": 0.09, "isotope": "2H", "quadrupole_coupling_size_MHz": 0.191, "highest_NQR_line_MHz": 0.147}, "Cu": {"Vzz_1e21_V_per_m2": -17.8, "asymmetry": 0.05, "Vzz_axis": "towards a neighbouring N", "isotope": "63Cu", "quadrupole_coupling_size_MHz": 94.7, "highest_NQR_line_MHz": 47.4}, "C1": {"Vzz_1e21_V_per_m2": 3.89, "asymmetry": 0.48}, "C2": {"Vzz_1e21_V_per_m2": 0.96, "asymmetry": 0.35}, "C3": {"Vzz_1e21_V_per_m2": 3.1, "asymmetry": 0.71}, "C4": {"Vzz_1e21_V_per_m2": 3.23, "asymmetry": 0.71}, "C5": {"Vzz_1e21_V_per_m2": 2.58, "asymmetry": 0.14}, "C6": {"Vzz_1e21_V_per_m2": 3.12, "asymmetry": 0.01}, "C7": {"Vzz_1e21_V_per_m2": 2.67, "asymmetry": 0.37}, "C8": {"Vzz_1e21_V_per_m2": 3.86, "asymmetry": 0.08}, "C9": {"Vzz_1e21_V_per_m2": 3.17, "asymmetry": 0.49}, "C10": {"Vzz_1e21_V_per_m2": 4.02, "asymmetry": 0.52}, "C11": {"Vzz_1e21_V_per_m2": 0.82, "asymmetry": 0.74}, "C12": {"Vzz_1e21_V_per_m2": -3.19, "asymmetry": 0.54}, "C13": {"Vzz_1e21_V_per_m2": 1.08, "asymmetry": 0.75}, "C14": {"Vzz_1e21_V_per_m2": 5.13, "asymmetry": 0.04}, "O1": {"Vzz_1e21_V_per_m2": 10.1, "asymmetry": 0.83, "isotope": "17O", "quadrupole_coupling_size_MHz": 6.28, "highest_NQR_line_MHz": 1.71}, "O2": {"Vzz_1e21_V_per_m2": 10.4, "asymmetry": 0.92, "isotope": "17O", "quadrupole_coupling_size_MHz": 6.43, "highest_NQR_line_MHz": 1.72}, "O3": {"Vzz_1e21_V_per_m2": 10.1, "asymmetry": 0.87, "isotope": "17O", "quadrupole_coupling_size_MHz": 6.24, "highest_NQR_line_MHz": 1.69}, "O4": {"Vzz_1e21_V_per_m2": 10.1, "asymmetry": 0.96, "isotope": "17O", "quadrupole_coupling_size_MHz": 6.26, "highest_NQR_line_MHz": 1.66}, "O5": {"Vzz_1e21_V_per_m2": 16.6, "asymmetry": 0.52, "isotope": "17O", "quadrupole_coupling_size_MHz": 10.3, "highest_NQR_line_MHz": 2.94}}}, "ground_state": {"method": "r²SCAN+rVV10", "program": "dft", "energy_above_hull_meV_per_atom": 190, "magnetic_order": "antiferromagnetic"}, "notes_on_the_results": {"notes": ["By Löwdin's projections, Cu's d orbitals hold 9.29 electrons, and dxy + dx²−y² − (dxz + dyz)/2 − dz² is −0.59, with z along the axis of Vzz. These counts move charge from anions to cations, so they compare only between sites with like neighbours, and to about 0.03 electron. A positive imbalance makes Vzz more positive, but uneven p orbitals, which aren't counted, often outweigh it.", "Where the asymmetry is near 1, Vzz's sign and axis say little."]}, "run_times": {"this_property": ["r²SCAN+rVV10 single point with electric field gradients (80 atoms, 60 k-points, spin-polarised): 4.4 min on 16 vCPUs (Intel Xeon).", "r²SCAN+rVV10 single point (80 atoms, 60 k-points, spin-polarised): 6.9 min on 16 vCPUs (Intel Xeon).", "Together these used 3.0 vCPU-hours."]}}